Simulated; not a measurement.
{"formula": "La2Ni3CuSi4", "space_group": "P-4m2", "property": "plasma frequency and Fermi velocity", "method": {"name": "r²SCAN", "program": "The DFT code and BoltzTraP2 26.3.1", "known_error": "In our tests on 28 metals, its plasma frequencies missed the measured ones by 13% in the median and were mostly too high, most of all in the magnets Fe and FeSn, at 1.7 and 2.6 times the measured."}, "notes": ["BoltzTraP2 interpolated the bands from 312 irreducible k-points. The sums over the Fermi surface are at 300 K, without spin–orbit coupling. The plasma frequency is Drude's, unscreened. All electrons are taken to have one mean free path λ, which isn't calculated. Correlations that make electrons heavier are left out."], "values": {"plasma_frequency_eV": 4.56, "rms_fermi_velocity_1e5_m_per_s": 5.38, "resistivity_times_mean_free_path_1e-16_ohm_m2": 13.0, "lowest_plasma_frequency_eV": 3.45, "highest_plasma_frequency_eV": 5.02, "resistivity_times_mean_free_path_along_best_axis_1e-16_ohm_m2": 10.8, "resistivity_times_mean_free_path_along_worst_axis_1e-16_ohm_m2": 22.3}, "structure": {"cell": {"a": 4.098, "c": 9.701}, "sites": [["La", "2g", 0, 0.5, 0.2519], ["Ni", "1a", 0, 0, 0], ["Ni", "2g", 0, 0.5, 0.6189], ["Cu", "1b", 0.5, 0.5, 0], ["Si", "1c", 0.5, 0.5, 0.5], ["Si", "1d", 0, 0, 0.5], ["Si", "2g", 0, 0.5, 0.8714]], "relaxed_in": "r²SCAN", "starting_structure": "a calculated one from the Alexandria database"}, "ground_state": {"method": "r²SCAN", "program": "dft", "energy_above_hull_meV_per_atom": 7, "magnetic_order": "none"}, "notes_on_the_results": {"notes": ["The plasma frequency is 5.02 eV in the ab plane and 3.45 along c, with a root mean square of 4.56. On their own k-mesh, these sums have 0.45 states per eV and atom at the Fermi level.", "The resistivity times λ is 10.8 × 10⁻¹⁶ Ω m² in the ab plane and 22.3 along c, with a harmonic mean of 13.0."]}, "run_times": {"this_property": ["r²SCAN single point with band energies (10 atoms, 256 k-points, bands at 56 k-points): 26 s on 4 vCPUs (AMD EPYC).", "r²SCAN single point with band energies, 4 runs (10 atoms, 256 k-points): from 16 s (bands at 135 k-points) to 28 s (bands at 320 k-points) on 16 vCPUs (AMD EPYC), summing to 82 s.", "BoltzTraP2, band interpolation and Boltzmann transport, 3 runs (10 atoms, 6 bands): from 3 s (56 irreducible k-points) to 5 s (135 irreducible k-points) on 4 vCPUs (AMD EPYC), summing to 12 s.", "Together these used 24 vCPU-minutes."]}}